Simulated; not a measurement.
{"formula": "Ba5AgZn4", "space_group": "P4/mmm", "property": "relaxed structure and formation energy", "method": {"name": "r²SCAN", "program": "dft", "known_error": "On alloys and other crystals with few anions or none in our tests, it missed measured formation enthalpies by 0.05 eV per atom and volumes by 1.5% on average. Its competing phases and elements may have used any of our builds. Put on one zero, their energies agreed within 0.13 meV per atom in nine of ten, but about one magnetic run in fifty ended in another state."}, "notes": ["A learned potential took the relaxation's first steps, and DFT finished it. No distortion of lower symmetry was looked for, except any that an order of spins or orbitals brings, so the crystal may be unstable against one.", "The hull is built from a list of measured and predicted phases of these elements, in the same method. Most of those were relaxed by a learned potential and then loosely by DFT, which in a few left the potential's cell as it was.", "In our tests the cohesive energies of 22 transition metals missed by 0.4 eV per atom on average, and a compound carries its elements' errors in proportion.", "The states at the Fermi level are averaged over about 0.1 eV.", "A label such as Ba1 counts that element's sites, in the structure's order.", "The formation energy is relative to bcc Ba, fcc Ag and hcp Zn.", "Our list of phases has no other structure of this formula, so none was compared."], "values": {"formation_energy_eV_per_atom": -0.171, "energy_above_hull_meV_per_atom": 35, "cohesive_energy_eV_per_atom": 2.07, "band_gap_eV": 0.0, "states_at_fermi_level_per_eV_per_atom": 0.89, "unenhanced_sommerfeld_coefficient_mJ_per_K2_per_mol_of_atoms": 2.1, "density_g_per_cm3": 5.15, "volume_Å3_per_atom": 34.06, "magnetic_order": "none", "dimensions_of_bonding": 3, "is_polar": false, "nearest_neighbours_Å": {"Ba–Zn": 3.53, "Ba–Ag": 3.55}, "neighbours": {"Ba1": "8 Zn at 3.54 Å and 6 Ba (4 at 4.08 and 2 at 4.09 Å)", "Ba2": "8 Zn at 3.53 Å and 6 Ba (5 at 4.08 and 1 at 4.09 Å)", "Ba3": "4 Zn at 3.53 Å, 4 Ag at 3.55 Å and 6 Ba (5 at 4.08 and 1 at 4.15 Å)", "Ag": "8 Ba at 3.55 Å", "Zn1": "8 Ba (4 at 3.53 and 4 at 3.54 Å) [cube]", "Zn2": "8 Ba at 3.53 Å [cube]"}, "lowest_mixture_of_other_formulas": [{"formula": "Ba2Zn3", "space_group": "Immm", "share_of_atoms": 0.5, "formation_energy_eV_per_atom": -0.215, "structure_is_from": "Alexandria"}, {"formula": "Ba2Zn", "space_group": "I4/mmm", "share_of_atoms": 0.3, "formation_energy_eV_per_atom": -0.149, "structure_is_from": "the Materials Project"}, {"formula": "BaAg", "space_group": "Pnma", "share_of_atoms": 0.2, "formation_energy_eV_per_atom": -0.267, "structure_is_from": "the Materials Project"}], "energy_above_that_mixture_meV_per_atom": 35}, "structure": {"cell": {"a": 4.075, "c": 20.506}, "sites": [["Ba", "1a", 0, 0, 0], ["Ba", "2g", 0, 0, 0.1997], ["Ba", "2g", 0, 0, 0.3988], ["Ag", "1d", 0.5, 0.5, 0.5], ["Zn", "2h", 0.5, 0.5, 0.0998], ["Zn", "2h", 0.5, 0.5, 0.2993]], "relaxed_in": "r²SCAN", "before_relaxation": {"source": "a calculated one from the Alexandria database", "space_group": "P4/mmm", "cell": {"a": 4.094, "c": 20.768}, "sites": [["Ba", "1a", 0, 0, 0], ["Ba", "2g", 0, 0, 0.1988], ["Ba", "2g", 0, 0, 0.3987], ["Ag", "1d", 0.5, 0.5, 0.5], ["Zn", "2h", 0.5, 0.5, 0.0997], ["Zn", "2h", 0.5, 0.5, 0.2989]]}}, "notes_on_the_results": {"notes": ["No lower state came from starting with parallel or opposed spins. The first, coarse run had moments, which died in the relaxation."]}, "run_times": {"relaxation_and_ground_state": ["The learned potential PET-MAD, first guess at the structure, which DFT may not use (10 atoms): 10 s on 4 vCPUs (AMD EPYC).", "r²SCAN single point, 9 runs (10 atoms): from 11 s (98 k-points, light settings) to 42 s (98 k-points, spin-polarised, light settings) on 4 vCPUs (Intel Xeon), summing to 3.3 min.", "r²SCAN single point, 5 runs (20 atoms, spin-polarised, light settings): from 8 s (50 k-points) to 51 s (72 k-points) on 16 vCPUs, summing to 1.7 min.", "r²SCAN relaxation, 2 runs (10 atoms, 128 k-points, spin-polarised, 4 steps): 21 to 31 s each on 16 vCPUs (Intel Xeon).", "r²SCAN single point with band energies (10 atoms, 128 k-points, bands at 96 k-points): 19 s on 16 vCPUs (Intel Xeon).", "Together these used 60 vCPU-minutes."]}}